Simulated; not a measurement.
{"formula": "Cs3Sr2Br4Cl3", "space_group": "Imm2", "property": "Bader charges", "method": {"name": "r²SCAN+rVV10, with Bader's analysis of the density", "program": "our DFT code", "known_error": "In our tests on over 100 crystals, our DFT code's and VASP's mean charges of an element differed by 0.01 e in the median, and by about 0.3 e at most, in perchlorates, where our DFT code's match a calculation with all the electrons."}, "notes": ["A Bader charge is not an oxidation state: in a salt it's usually smaller, and in an alloy it also counts how the atoms share the space.", "Our own script averages the atoms' charges, and gives any maximum of the density on a bond between two like atoms of a non-metal or metalloid to those atoms.", "The remaining notes are on the crystal's structure and ground state.", "The gap of a halide in r²SCAN+rVV10 is typically 25 to 35% too narrow, by our tests."], "structure": {"cell": {"a": 5.607, "b": 29.138, "c": 5.892}, "sites": [["Cs", "2a", 0, 0, 0], ["Cs", "4d", 0, 0.1797, 0.0435], ["Sr", "4d", 0, 0.4027, 0.0408], ["Br", "4d", 0, 0.3005, 0.0386], ["Br", "4d", 0, 0.4088, 0.5418], ["Cl", "2b", 0, 0.5, 0.0542], ["Cl", "4d", 0, 0.0954, 0.5502]], "relaxed_in": "r²SCAN+rVV10", "starting_structure": "a calculated one from the Alexandria database"}, "values": {"mean_charges_e": {"Cs": 0.88, "Sr": 1.58, "Br": -0.82, "Cl": -0.84}, "mean_basin_volumes_Å3": {"Cs": 42.5, "Sr": 18.0, "Br": 46.4, "Cl": 37.4}}, "ground_state": {"method": "r²SCAN+rVV10", "program": "our DFT code", "energy_above_hull_meV_per_atom": 45, "magnetic_order": "none"}, "notes_on_the_results": {"notes": ["The basins leave out 4% of the cell, where the density is under 0.001 electrons per bohr³."]}, "run_times": {"this_property": ["Our DFT code, r²SCAN+rVV10 single point with Bader charges (12 atoms, 80 k-points): 57 s on 4 vCPUs (Intel Xeon)."]}}